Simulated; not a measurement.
{"formula": "C4H2Cl2N4O3", "space_group": "P2_1/c", "property": "effective masses", "method": {"name": "r²SCAN+rVV10 without spin–orbit coupling or phonons, as the bare bands' conductivity masses, averaged over each edge's carriers at 300 K", "program": "The DFT code and BoltzTraP2 26.3.1"}, "notes": ["A carrier's mass is the harmonic mean over directions.", "The distance to the next band is the least at one k-point, among the states within 0.1 eV of the edge.", "A density-of-states mass gives the effective density of states at 300 K, and can lie under the conductivity mass where a band isn't parabolic.", "Values are capped at 50 mₑ. A heavier mass is only rough, and the interpolation's noise can make it far too light.", "Coordinates of k are in the reciprocal axes of the conventional cell.", "The remaining notes are on the crystal's structure and ground state.", "In a crystal of molecules, the gap in r²SCAN+rVV10 was typically 35 to 45% narrower than by G₀W₀ in our tests."], "structure": {"cell": {"a": 8.023, "b": 11.23, "c": 10.717, "beta": 128.44}, "sites": [["C", "4e", 0.0536, 0.223, 0.0447], ["C", "4e", 0.076, 0.6733, 0.9895], ["C", "4e", 0.2419, 0.6252, 0.1431], ["C", "4e", 0.3288, 0.6667, 0.3025], ["H", "4e", 0.1385, 0.0756, 0.857], ["H", "4e", 0.3944, 0.5733, 0.5911], ["O", "4e", 0.1693, 0.0906, 0.9597], ["O", "4e", 0.199, 0.5148, 0.9634], ["O", "4e", 0.408, 0.6392, 0.5393], ["N", "4e", 0.0468, 0.1858, 0.929], ["N", "4e", 0.0519, 0.604, 0.8813], ["N", "4e", 0.3201, 0.5958, 0.3909], ["N", "4e", 0.3148, 0.5292, 0.1241], ["Cl", "4e", 0.2026, 0.1619, 0.2318], ["Cl", "4e", 0.4438, 0.6943, 0.8574]], "relaxed_in": "r²SCAN+rVV10", "starting_structure": "a measured one from the Crystallography Open Database"}, "values": {"electron_mass_mₑ": 29, "electron_masses_by_direction_mₑ": {"at 9° from the normal to the ab plane": 14, "along b": "over 50", "at 9° from a": "over 50"}, "electron_density_of_states_mass_mₑ": 15, "effective_density_of_conduction_states_at_300_K_per_cm3": 1.4e+21, "conduction_bottom_at": "near k = (0.3, 0, −0.28)", "distance_to_the_next_conduction_band_eV": 0.0, "hole_mass_mₑ": 15, "hole_masses_by_direction_mₑ": {"at 7° from c": 10, "along b": 13, "at 7° from the normal to the bc plane": 40}, "hole_density_of_states_mass_mₑ": 12, "effective_density_of_valence_states_at_300_K_per_cm3": 1e+21, "valence_top_at": "Γ", "distance_to_the_next_valence_band_eV": 0.0}, "ground_state": {"method": "r²SCAN+rVV10", "program": "dft", "energy_above_hull_meV_per_atom": 591, "magnetic_order": "none"}, "notes_on_the_results": {"notes": ["The conduction band comes within 0.02 eV of its bottom at Γ too.", "Electrons, whose edge lies at a point near k = (0.3, 0, −0.28): 13.8 mₑ at 9° from the normal to the ab plane, 53 along b and 74 at 9° from a, with a harmonic mean of 28.5. Their band comes within 0.02 eV of that edge at Γ, where the gap counts as direct. Their density-of-states mass, with all bands and valleys, is 14.8 mₑ. At the edge's own wavevector, the next band lies 0.03 eV higher. Among the states within 0.1 eV of the edge, that vertical distance falls to zero."], "on_the_method": {"known_error": "We have no test on crystals of molecules or on bands as narrow as its electrons' and holes', whose masses depend strongly on the functional, and whose real carriers often hop as small polarons."}}, "run_times": {"this_property": ["r²SCAN+rVV10 single point with band energies, 6 runs (60 atoms, 12 k-points): from 11 s (bands at 2 k-points) to 2.3 min (bands at 320 k-points) on 16 vCPUs (Intel Xeon), summing to 7.1 min.", "BoltzTraP2, band interpolation and Boltzmann transport (60 atoms, 12 bands, 159 irreducible k-points): 3 s on 4 vCPUs (Intel Xeon).", "Together these used 1.9 vCPU-hours."]}}